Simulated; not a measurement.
{"formula": "Cs2TaI4Cl2", "space_group": "C2/m", "property": "relaxed structure and formation energy", "method": {"name": "r²SCAN+rVV10", "program": "dft"}, "notes": ["A learned potential took the relaxation's first steps, and DFT finished it. No distortion of lower symmetry was looked for, except any that an order of spins or orbitals brings, so the crystal may be unstable against one.", "The values with spin–orbit coupling rest on a further run, with no atom moved and the spins started along c. All the others leave it out.", "The hull is built from a list of measured and predicted phases of these elements, in the same method. Most of those were relaxed by a learned potential and then loosely by DFT, which in a few left the potential's cell as it was.", "In our tests the cohesive energies of 22 transition metals missed by 0.4 eV per atom on average, and a compound carries its elements' errors in proportion.", "The formation energy is relative to bcc Cs, bcc Ta, solid I₂ and Cl₂ molecules.", "Our list of phases has no other structure of this formula, so none was compared.", "Its gap is called direct or indirect in the zone of the magnetic cell, which is twice as large as the crystal's primitive cell and folds its bands.", "Without a U, the gap in r²SCAN+rVV10 of a compound with moments on an open d shell can be several times too narrow.", "The magnetic orders were compared without spin–orbit coupling, which is strong on Ta, and can change which is lowest.", "r²SCAN+rVV10 can choose the wrong magnetic order, or give one to a crystal that really has none."], "values": {"formation_energy_eV_per_atom": -1.423, "energy_above_hull_meV_per_atom": 13, "cohesive_energy_eV_per_atom": 3.46, "band_gap_eV": 0.74, "gap_is_direct": true, "least_direct_gap_eV": 0.74, "density_g_per_cm3": 4.89, "volume_Å3_per_atom": 38.68, "magnetic_order": "antiferromagnetic", "kind_of_order_is_decided_in_this_method": true, "net_moment_μB_per_formula_unit": 0.0, "formation_energy_with_spin_orbit_eV_per_atom": -1.413, "band_gap_with_spin_orbit_eV": 0.71, "dimensions_of_bonding": 3, "is_polar": false, "nearest_neighbours_Å": {"Ta–Cl": 2.35, "Ta–I": 2.83, "Cs–Cl": 3.63}, "neighbours": {"Cs": "3 Cl (1 at 3.63 and 2 at 4.09 Å) and 8 I at 3.86 to 3.96 Å", "Ta": "2 Cl at 2.35 Å (180° apart) and 4 I at 2.83 Å [TaCl₂I₄ octahedron]", "I": "1 Ta at 2.83 Å and 4 Cs at 3.86 to 3.96 Å", "Cl": "1 Ta at 2.35 Å and 3 Cs (1 at 3.63 and 2 at 4.09 Å)"}, "lowest_mixture_of_other_formulas": [{"formula": "Cs2TaI6", "space_group": "I4/mmm", "share_of_atoms": 0.565, "formation_energy_eV_per_atom": -1.13, "structure_is_by_analogy": true}, {"formula": "CsTaCl6", "space_group": "C2/c", "share_of_atoms": 0.232, "formation_energy_eV_per_atom": -1.925, "structure_is_from": "the Materials Project"}, {"formula": "CsI", "space_group": "Pm-3m", "share_of_atoms": 0.135, "formation_energy_eV_per_atom": -1.802, "structure_is_from": "the Materials Project"}, {"formula": "Ta2Cl5", "space_group": "Ia-3d", "share_of_atoms": 0.068, "formation_energy_eV_per_atom": -1.591, "structure_is_from": "the Materials Project"}], "energy_above_that_mixture_meV_per_atom": 13}, "structure": {"cell": {"a": 13.215, "b": 8.156, "c": 6.534, "beta": 98.72}, "sites": [["Cs", "4i", 0.3497, 0, 0.2184], ["Ta", "2a", 0, 0, 0], ["I", "8j", 0.1032, 0.2439, 0.2614], ["Cl", "4i", 0.1345, 0, 0.8021]], "relaxed_in": "r²SCAN+rVV10", "before_relaxation": {"source": "a calculated one from the Alexandria database", "space_group": "C2/m", "cell": {"a": 13.689, "b": 8.378, "c": 6.955, "beta": 97.52}, "sites": [["Cs", "4i", 0.3475, 0, 0.2178], ["Ta", "2a", 0, 0, 0], ["I", "8j", 0.0984, 0.2406, 0.2429], ["Cl", "4i", 0.1312, 0, 0.8106]]}}, "notes_on_the_results": {"on_the_method": {"known_error": "On compounds with a large volume per atom in our tests, it missed measured formation enthalpies by 0.06 eV per atom and volumes by 1.7% on average. Its competing phases and elements may have used any of our builds. Put on one zero, their energies agreed within 0.13 meV per atom in nine of ten, but about one magnetic run in fifty ended in another state."}}, "run_times": {"relaxation_and_ground_state": ["The learned potential PET-MAD, first guess at the structure, which DFT may not use (9 atoms): 9 s on 4 vCPUs (AMD EPYC).", "r²SCAN+rVV10 single point, 6 runs (9 atoms): from 8 s to 23 s (both of those: 48 k-points, spin-polarised, light settings) on 4 vCPUs, summing to 93 s.", "r²SCAN+rVV10 single point, 6 runs (spin-polarised): from 11 s (18 atoms, 24 k-points, light settings) to 22 s (9 atoms, 144 k-points) on 16 vCPUs (Intel Xeon), summing to 98 s.", "r²SCAN+rVV10 relaxation, 4 runs (spin-polarised): from 20 s (9 atoms, 120 k-points, 2 steps) to 48 s (18 atoms, 72 k-points, 2 steps) on 16 vCPUs (Intel Xeon), summing to 2.0 min.", "r²SCAN+rVV10 single point with band energies, 3 runs (18 atoms, spin-polarised): from 40 s (24 k-points, bands at 12 k-points) to 2.8 min (72 k-points, bands at 107 k-points) on 16 vCPUs (Intel Xeon), summing to 5.1 min.", "r²SCAN+rVV10+SOC single point with band energies (18 atoms, 24 k-points, bands at 12 k-points): 87 s on 16 vCPUs (Intel Xeon).", "Together these used 2.8 vCPU-hours."]}}